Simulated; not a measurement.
{"formula": "NbRh", "space_group": "Amm2", "property": "plasma frequency and Fermi velocity", "method": {"name": "r²SCAN", "program": "The DFT code and BoltzTraP2 26.3.1", "known_error": "In our tests on 28 metals, its plasma frequencies missed the measured ones by 13% in the median and were mostly too high, most of all in the magnets Fe and FeSn, at 1.7 and 2.6 times the measured."}, "notes": ["BoltzTraP2 interpolated the bands from 2202 irreducible k-points. The sums over the Fermi surface are at 300 K, without spin–orbit coupling. The plasma frequency is Drude's, unscreened. All electrons are taken to have one mean free path λ, which isn't calculated. Correlations that make electrons heavier are left out.", "These are the figures of the magnetic order that is given, and can change much with that order."], "caution": "The crystal's structure or ground state is in some doubt; see the notes after the results.", "structure": {"cell": {"a": 2.862, "b": 13.731, "c": 4.816}, "sites": [["Nb", "2a", 0, 0, 0], ["Nb", "4d", 0, 0.1586, 0.3759], ["Rh", "2b", 0.5, 0, 0.5177], ["Rh", "4e", 0.5, 0.174, 0.8736]], "relaxed_in": "r²SCAN", "starting_structure": "a calculated one from the Alexandria database"}, "values": {"plasma_frequency_eV": 3.92, "rms_fermi_velocity_1e5_m_per_s": 3.99, "resistivity_times_mean_free_path_1e-16_ohm_m2": 13.5, "lowest_plasma_frequency_eV": 2.36, "highest_plasma_frequency_eV": 5.46, "resistivity_times_mean_free_path_along_best_axis_1e-16_ohm_m2": 6.97, "resistivity_times_mean_free_path_along_worst_axis_1e-16_ohm_m2": 35.0}, "ground_state": {"method": "r²SCAN", "program": "dft", "energy_above_hull_meV_per_atom": 25, "magnetic_order": "antiferromagnetic"}, "notes_on_the_results": {"notes": ["The plasma frequency is 5.46 eV along a, 3.28 along c and 2.36 along b, with a root mean square of 3.92.", "The resistivity times λ is 6.97 × 10⁻¹⁶ Ω m² along a, 19.7 along c and 35.0 along b, with a harmonic mean of 13.5.", "The remaining notes are on the crystal's structure and ground state.", "Another structure of this formula, a measured one (COD 2310202) in space group P4/mmm, lies 25 meV per atom below the crystal.", "DFT often gives a metal weak moments that the real one lacks, so this one's may not be real."]}, "run_times": {"this_property": ["r²SCAN single point with band energies, 12 runs (12 atoms, 480 k-points, spin-polarised): from 97 s (bands at 396 k-points) to 4.8 min (bands at 441 k-points) on 16 vCPUs, summing to 33 min.", "BoltzTraP2, band interpolation and Boltzmann transport, 4 runs (12 atoms, 22 bands): from 6 s (113 irreducible k-points) to 43 s (2,202 irreducible k-points) on 4 vCPUs (AMD EPYC), summing to 68 s.", "Together these used 8.9 vCPU-hours."]}}